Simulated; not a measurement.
{"formula": "Ti2VS6", "space_group": "P-1", "property": "Bader charges", "method": {"name": "r²SCAN+rVV10, with Bader's analysis of the density", "program": "our DFT code", "known_error": "In our tests on over 100 crystals, our DFT code's and VASP's mean charges of an element differed by 0.01 e in the median, and by about 0.3 e at most, in perchlorates, where our DFT code's match a calculation with all the electrons."}, "notes": ["Sites are numbered by element in the order of the structure's list, and are given only where an element's atoms differ by 0.05 e or more.", "A Bader charge is not an oxidation state: in a salt it's usually smaller, and in an alloy it also counts how the atoms share the space.", "Our own script averages the atoms' charges, and gives any maximum of the density on a bond between two like atoms of a non-metal or metalloid to those atoms.", "Electrons between the atoms, as in an electride, count as an atom's unless the density has a maximum there.", "The remaining notes are on the crystal's structure and ground state.", "r²SCAN+rVV10 can give a metal moments that are too large, or that the real one lacks, and can choose the wrong order."], "caution": "The crystal's structure or ground state is in some doubt; see the notes after the results.", "structure": {"cell": {"a": 6.671, "b": 6.741, "c": 8.183, "alpha": 90.27, "beta": 107.27, "gamma": 104.8}, "sites": [["Ti", "2i", 0.1617, 0.4073, 0.1598], ["Ti", "2i", 0.1761, 0.9216, 0.1823], ["V", "2i", 0.4928, 0.7244, 0.4934], ["S", "2i", 0.1061, 0.901, 0.8601], ["S", "2i", 0.1101, 0.4046, 0.862], ["S", "2i", 0.225, 0.4317, 0.478], ["S", "2i", 0.2383, 0.9326, 0.475], ["S", "2i", 0.4442, 0.2364, 0.1981], ["S", "2i", 0.447, 0.7354, 0.2017]], "relaxed_in": "r²SCAN+rVV10", "starting_structure": "a calculated one from the Alexandria database"}, "values": {"mean_charges_e": {"Ti": 1.83, "V": 1.6, "S": -0.88}, "charges_of_unlike_sites_e": {"S1": -0.92, "S2": -0.92, "S3": -0.82, "S4": -0.84, "S5": -0.89, "S6": -0.88}, "mean_basin_volumes_Å3": {"Ti": 8.6, "V": 8.8, "S": 23.9}}, "ground_state": {"method": "r²SCAN+rVV10", "program": "our DFT code", "energy_above_hull_meV_per_atom": 26, "magnetic_order": "ferromagnetic", "kind_of_order_is_decided_in_this_method": false}, "notes_on_the_results": {"notes": ["The remaining notes are on the crystal's structure and ground state.", "The crystal's relaxation began in space group C2/m with 9 atoms in the primitive cell, and didn't keep that symmetry.", "The magnetic order is undecided, since an order that lay near or below parallel spins in rougher runs has no final run on this structure.", "The ground state's bands, in r²SCAN+rVV10, touch or overlap only slightly, and that functional can close a real gap."]}, "run_times": {"this_property": ["Our DFT code, r²SCAN+rVV10 single point with Bader charges (36 atoms, 120 k-points, spin-polarised): 4.5 min on 16 vCPUs (AMD EPYC)."]}}